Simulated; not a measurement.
{"formula": "ZrAu2Al2", "space_group": "P4/nmm", "property": "relaxed structure and formation energy", "method": {"name": "r²SCAN", "program": "our DFT code", "known_error": "On alloys and other crystals with few anions or none in our tests, it missed measured formation enthalpies by 0.05 eV per atom and volumes by 1.5% on average. Its competing phases and elements may have used any of our builds. Put on one zero, their energies agreed within 0.13 meV per atom in nine of ten, but about one magnetic run in fifty ended in another state."}, "notes": ["A learned potential took the relaxation's first steps, and DFT finished it. No distortion of lower symmetry was looked for, except any that an order of spins or orbitals brings, so the crystal may be unstable against one.", "The values with spin–orbit coupling rest on a further run, with no atom moved. All the others leave it out. In our tests on six compounds, our DFT code and VASP differed by 0.01 eV per atom on average in the coupling's effect on the formation energy.", "The hull is built from a list of measured and predicted phases of these elements, in the same method. Most of those were relaxed by a learned potential and then loosely by DFT, which in a few left the potential's cell as it was.", "In our tests the cohesive energies of 22 transition metals missed by 0.4 eV per atom on average, and a compound carries its elements' errors in proportion.", "The states at the Fermi level are averaged over about 0.1 eV.", "A label such as Au1 counts that element's sites, in the structure's order.", "The formation energy is relative to ω-Zr (lower in r²SCAN than its usual form), fcc Au and fcc Al.", "Our list of phases has no other structure of this formula, so none was compared."], "structure": {"origin_choice": 2, "cell": {"a": 4.102, "c": 10.784}, "sites": [["Zr", "2c", 0.25, 0.25, 0.2448], ["Au", "2a", 0.75, 0.25, 0], ["Au", "2c", 0.25, 0.25, 0.6395], ["Al", "2b", 0.75, 0.25, 0.5], ["Al", "2c", 0.25, 0.25, 0.8612]], "relaxed_in": "r²SCAN", "before_relaxation": {"source": "a calculated one from the Alexandria database", "space_group": "P4/nmm", "origin_choice": 2, "cell": {"a": 4.132, "c": 10.865}, "sites": [["Zr", "2c", 0.25, 0.25, 0.2436], ["Au", "2a", 0.75, 0.25, 0], ["Au", "2c", 0.25, 0.25, 0.639], ["Al", "2b", 0.75, 0.25, 0.5], ["Al", "2c", 0.25, 0.25, 0.8605]]}}, "values": {"formation_energy_eV_per_atom": -0.546, "energy_above_hull_meV_per_atom": 53, "cohesive_energy_eV_per_atom": 4.49, "band_gap_eV": 0.0, "states_at_fermi_level_per_eV_per_atom": 0.37, "unenhanced_sommerfeld_coefficient_mJ_per_K2_per_mol_of_atoms": 0.87, "density_g_per_cm3": 9.87, "volume_Å3_per_atom": 18.14, "magnetic_order": "none", "formation_energy_with_spin_orbit_eV_per_atom": -0.584, "band_gap_with_spin_orbit_eV": 0.0, "states_at_fermi_level_with_spin_orbit_per_eV_per_atom": 0.37, "dimensions_of_bonding": 3, "is_polar": false, "nearest_neighbours_Å": {"Au–Al": 2.39, "Zr–Al": 3.12}, "neighbours": {"Zr": "8 Al (4 at 3.12 and 4 at 3.43 Å) and 8 Au (4 at 3.16 and 4 at 3.34 Å)", "Au1": "4 Al at 2.54 Å, 4 Au at 2.90 Å and 4 Zr at 3.34 Å [distorted cuboctahedron]", "Au2": "5 Al (1 at 2.39 and 4 at 2.54 Å) and 4 Zr at 3.16 Å", "Al1": "4 Au at 2.54 Å, 4 Al at 2.90 Å and 4 Zr at 3.43 Å [distorted cuboctahedron]", "Al2": "5 Au (1 at 2.39 and 4 at 2.54 Å) and 4 Zr at 3.12 Å"}, "lowest_mixture_of_other_formulas": [{"formula": "ZrAuAl", "space_group": "Pnma", "share_of_atoms": 0.41, "formation_energy_eV_per_atom": -0.689, "structure_is_from": "Alexandria"}, {"formula": "Zr6Au16Al7", "space_group": "Fm-3m", "share_of_atoms": 0.305, "formation_energy_eV_per_atom": -0.586, "structure_is_by_analogy": true}, {"formula": "AuAl2", "space_group": "Fm-3m", "share_of_atoms": 0.284, "formation_energy_eV_per_atom": -0.483, "structure_is_from": "the Materials Project"}], "energy_above_that_mixture_meV_per_atom": 53}, "notes_on_the_results": {"notes": ["No lower state came from starting with parallel or opposed spins. The first, coarse run had moments, which died in the relaxation."]}, "run_times": {"relaxation_and_ground_state": ["The learned potential PET-MAD, first guess at the structure, which DFT may not use (10 atoms): 15 s on 4 vCPUs (AMD EPYC).", "Our DFT code, r²SCAN single point, 8 runs (10 atoms): from 8 s (196 k-points, light settings) to 19 s (196 k-points, spin-polarised, light settings) on 4 vCPUs (AMD EPYC), summing to 1.8 min.", "Our DFT code, r²SCAN single point, 4 runs (20 atoms, spin-polarised, light settings): from 8 s (98 k-points) to 15 s (108 k-points) on 16 vCPUs (AMD EPYC), summing to 47 s.", "Our DFT code, r²SCAN relaxation, 2 runs (10 atoms, 200 k-points, spin-polarised, 7 steps): 16 s each on 16 vCPUs (AMD EPYC).", "Our DFT code, r²SCAN single point with band energies (10 atoms, 256 k-points, bands at 126 k-points): 7 s on 16 vCPUs (AMD EPYC).", "Our DFT code, r²SCAN single point with density of states (10 atoms, 147 k-points, 1,176-point k-mesh for the density of states): 13 s on 4 vCPUs (AMD EPYC).", "Our DFT code, r²SCAN+SOC single point with density of states (10 atoms, 147 k-points, 1,176-point k-mesh for the density of states): 19 s on 16 vCPUs (AMD EPYC).", "Together these used 37 vCPU-minutes."]}}